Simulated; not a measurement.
{"formula": "BaTeF6", "space_group": "C2/m", "property": "band gap", "method": {"name": "HSE06, without phonons or spin–orbit coupling, but for the values that name the coupling", "program": "dft"}, "notes": ["The change that spin–orbit coupling makes to the gap is from HSE06 made self-consistent with it.", "Coordinates of k are in the reciprocal axes of the conventional cell."], "caution": "The crystal's structure or ground state is in some doubt; see the notes after the results.", "structure": {"cell": {"a": 11.41, "b": 6.616, "c": 6.585, "beta": 125.24}, "sites": [["Ba", "2a", 0, 0, 0], ["Te", "2d", 0, 0.5, 0.5], ["F", "4i", 0.2779, 0, 0.2476], ["F", "8j", 0.0151, 0.2776, 0.293]], "relaxed_in": "r²SCAN", "starting_structure": "a calculated one from the Alexandria database"}, "values": {"band_gap_eV": 5.65, "gap_type": "direct", "valence_top_at": "zone-boundary point k = (1, 0, −0.5)", "conduction_bottom_at": "zone-boundary point k = (1, 0, −0.5)", "least_direct_gap_eV": 5.65, "band_gap_with_spin_orbit_eV": 5.23, "least_direct_gap_with_spin_orbit_eV": 5.23}, "ground_state": {"method": "r²SCAN", "program": "dft", "energy_above_hull_meV_per_atom": 149, "band_gap_eV": 4.81, "band_gap_with_spin_orbit_eV": 4.38, "magnetic_order": "none"}, "notes_on_the_results": {"notes": ["The remaining notes are on the crystal's structure and ground state.", "Started from a learned potential's guess instead, DFT relaxes the crystal into another form, with space group R-3m and 16.03 Å³ per atom, which is 43 meV per atom lower.", "The crystal lies 149 meV per atom above another structure of this formula, one built by analogy with a form of PbTeF₆, in space group P2_1/c.", "Another structure of this formula, a measured one (COD 1521201) in space group Fdd2, lies 147 meV per atom below the crystal."], "on_the_method": {"known_error": "In our tests on ten ionic halides to which it gave 4 to 6 eV, HSE06 was 1.1 to 2.6 eV narrower than the measured band gap."}}, "run_times": {"this_property": ["HSE06 single point with band energies, 2 runs (8 atoms): 8 s (16 k-points, bands at 1 k-point) and 9 s (3×3×3 k-mesh, bands at 7 k-points) on 16 vCPUs (AMD EPYC).", "HSE06+SOC single point with band energies (8 atoms, 16 k-points, bands at 1 k-point): 23 s on 16 vCPUs (AMD EPYC).", "Together these used 11 vCPU-minutes."]}}